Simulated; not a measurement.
{"material": "amorphous Si₅₄B₂₇Zn₁₄Ca₅ oxide", "family": "silicate glasses and oxynitrides", "design": {"base": "Si", "second": "Zn", "second_percent": 14, "third": "B", "third_percent": 27, "fourth": "Ca", "fourth_percent": 5, "nitrogen": 0}, "nominal_atomic_percent": {"B": 10.09, "Ca": 1.87, "O": 62.62, "Si": 20.19, "Zn": 5.23}, "method": "One cell of this glass, which learned potentials quenched from the melt and DFT then relaxed. One cell's values scatter about the glass's. Springs kept the hot anions from pairing. So fast a quench leaves more disorder than a real glass has, and the composition may really crystallise or unmix. VASP then calculated the cells in r²SCAN+rVV10 at one k-point, without spin. A cell counts as relaxed if no force is over 0.15 eV/Å. A learned potential proposes how the ions follow a strain or a field, and directions in which it slides are pinned. That can leave one cell's modulus a fifth too high. The moduli are Voigt's averages, an upper bound. Neighbours are counted within 1.32 times the cation's usual distance to its three nearest anions, and their means are over the cations. The mean bond length averages each kind of bond's median. The formation energy is from the elements' crystals and molecules, whose runs had their own cutoff and k-meshes, with no correction. The electrons' responses are plain r²SCAN's. The spectrum is of independent electrons on a finer mesh, with the empty bands raised by HSE06's shift. Tauc's line is fitted where α is 30,000 to 200,000 per cm, and no gap is given where it ends well below the cells' lowest transitions. The index is at 633 nm, from ε∞ in a finite field, with that spectrum's dispersion.", "check_against_measurements": {"summary": "Against measurements on dense films and bulk glasses of oxides and oxynitrides, this method's mean error, and its root-mean-square error in a change, were: density 1% low and 5% (45 cases); Young's modulus 18% low and 21% (29 cases); index 1% high and 3% (34 cases); dielectric constant κ 3% low and 37% (76 cases); Tauc gap 13% low and 23% (31 cases, and 1 with no value). Over amorphous materials of all sorts, they were 1% high and 2% for 50 bond lengths, and 1% high and 13% for 53 coordination numbers. No formation energy or thermal conductivity was compared.", "properties": {"density": {"bar": "met", "least_change_taken_as_resolved": "12%"}, "Young's modulus": {"bar": "missed, with an error in a change of 21% (23% among films), against a bar of 11% and 64% for predicting no change", "least_change_taken_as_resolved": "26%"}, "refractive index": {"bar": "missed, with an error in a change of 4.1% among films, against a bar of 3.5% and 19% for predicting no change", "least_change_taken_as_resolved": "7%"}, "dielectric constant κ": {"bar": "missed, with an error in a change of 37% (45% among films), against a bar of 15% and 90% for predicting no change", "least_change_taken_as_resolved": "57%"}, "Tauc gap": {"bar": "missed, with an error in a change of 23%, against a bar of 9% and 39% for predicting no change", "least_change_taken_as_resolved": "26%"}, "mean bond length": {"bar": "missed, with an error in a change of 2.7% among films, against a bar of 2% and 22% for predicting no change", "least_change_taken_as_resolved": "4%"}, "mean coordination number": {"bar": "missed, with an error in a change of 13% (15% among films), against a bar of 10% and 69% for predicting no change", "least_change_taken_as_resolved": "17%"}}}, "caution": "Some of these results are doubtful; see the notes after them.", "atoms_in_the_cell": {"B": 10, "Ca": 2, "O": 62, "Si": 20, "Zn": 5}, "density_g_per_cm3": 2.379, "youngs_modulus_gpa": 43.226, "mean_coordination": 3.811, "mean_bond_length_angstrom": 1.667, "formation_energy_ev_per_atom": -2.706, "bulk_modulus_gpa": 24.869, "shear_modulus_gpa": 17.857, "failures": [], "structure_from_the_learned_potential": {"cubic_cell_side_angstrom": 11.314, "positions_angstrom": {"B": [[1.549, 10.28, 6.137], [11.219, 10.671, 5.412], [10.38, 7.904, 10.243], [2.992, 3.141, 7.836], [0.992, 4.146, 8.819], [4.713, 2.54, 6.332], [7.546, 6.248, 2.833], [4.123, 1.913, 3.914], [0.176, 7.317, 8.211], [7.832, 1.46, 9.82]], "Ca": [[3.175, 10.293, 3.076], [9.72, 1.354, 2.843]], "O": [[9.554, 3.469, 3.134], [2.583, 10.856, 0.906], [2.3, 5.912, 0.653], [2.667, 3.382, 1.436], [7.751, 0.5, 10.784], [8.161, 2.728, 10.179], [5.152, 2.407, 3.184], [4.094, 3.493, 7.077], [9.428, 4.988, 9.717], [7.219, 4.476, 8.375], [7.204, 6.979, 3.938], [2.98, 7.997, 3.051], [7.922, 10.055, 3.912], [10.007, 11.076, 4.959], [1.187, 10.758, 4.818], [9.735, 8.776, 11.054], [2.295, 4.179, 8.443], [0.189, 8.684, 1.799], [1.525, 7.376, 8.518], [9.105, 4.715, 6.622], [0.071, 4.587, 5.485], [6.951, 10.123, 1.416], [6.51, 5.834, 2.039], [4.06, 1.993, 5.257], [8.823, 9.112, 6.303], [0.617, 1.848, 2.195], [5.695, 10.218, 10.38], [8.116, 6.886, 7.669], [0.065, 5.485, 3.019], [3.708, 5.422, 2.789], [5.431, 11.076, 7.89], [5.294, 10.652, 3.484], [2.509, 8.397, 11.17], [4.713, 4.695, 0.493], [5.93, 2.052, 6.705], [11.012, 6.777, 10.814], [7.563, 0.1, 6.141], [6.795, 3.272, 1.424], [0.542, 10.199, 10.896], [2.605, 1.886, 8.04], [4.616, 6.825, 4.806], [2.724, 10.079, 6.688], [7.23, 9.282, 8.406], [10.269, 10.996, 1.397], [8.841, 5.995, 2.546], [0.242, 10.135, 6.647], [0.704, 4.553, 10.104], [1.737, 3.592, 3.878], [10.566, 8.083, 8.91], [11.274, 3.881, 7.962], [3.003, 1.434, 3.243], [6.431, 8.148, 6.122], [6.596, 5.514, 6.013], [7.316, 0.99, 2.774], [10.3, 4.572, 0.854], [5.589, 0.969, 0.845], [2.063, 6.111, 4.663], [4.699, 8.515, 8.523], [11.039, 6.441, 7.286], [7.616, 1.16, 8.507], [2.748, 10.37, 9.459], [7.131, 5.066, 10.907]], "Si": [[8.53, 10.382, 5.361], [2.196, 9.955, 10.91], [10.752, 9.605, 0.743], [6.642, 0.748, 7.301], [3.326, 4.866, 1.318], [6.49, 11.067, 0.177], [7.969, 4.283, 9.788], [1.957, 2.583, 2.653], [6.177, 1.928, 2.033], [10.653, 5.177, 10.751], [6.275, 4.721, 0.902], [10.683, 4.917, 6.861], [3.359, 6.635, 3.815], [0.988, 4.975, 4.249], [7.738, 5.388, 7.148], [9.973, 4.817, 2.455], [6.169, 6.858, 5.175], [7.665, 8.344, 7.165], [6.771, 10.692, 2.952], [5.706, 9.674, 8.847]], "Zn": [[3.304, 0.206, 8.031], [1.992, 6.725, 10.282], [2.873, 8.743, 8.225], [1.732, 7.65, 1.586], [0.839, 0.401, 1.062]]}}, "structure_relaxed_by_dft": {"cubic_cell_side_angstrom": 11.304, "positions_angstrom": {"B": [[1.568, 10.258, 6.112], [11.216, 10.633, 5.395], [10.34, 7.917, 10.236], [3.012, 3.143, 7.815], [1.003, 4.15, 8.797], [4.727, 2.541, 6.323], [7.556, 6.252, 2.83], [4.124, 1.903, 3.911], [0.158, 7.321, 8.205], [7.846, 1.446, 9.828]], "Ca": [[3.158, 10.285, 3.067], [9.699, 1.366, 2.851]], "O": [[9.551, 3.477, 3.135], [2.558, 10.857, 0.905], [2.283, 5.903, 0.659], [2.665, 3.373, 1.443], [7.771, 0.492, 10.803], [8.172, 2.721, 10.178], [5.136, 2.422, 3.171], [4.106, 3.509, 7.052], [9.414, 4.987, 9.693], [7.201, 4.444, 8.364], [7.215, 6.974, 3.943], [2.979, 7.998, 3.037], [7.89, 10.03, 3.922], [10.0, 11.035, 4.95], [1.193, 10.733, 4.787], [9.69, 8.786, 11.052], [2.311, 4.169, 8.443], [0.179, 8.691, 1.802], [1.511, 7.376, 8.506], [9.088, 4.688, 6.613], [0.054, 4.615, 5.461], [6.935, 10.11, 1.434], [6.518, 5.844, 2.032], [4.077, 1.982, 5.252], [8.823, 9.074, 6.3], [0.605, 1.858, 2.211], [5.696, 10.217, 10.377], [8.093, 6.854, 7.677], [0.095, 5.471, 2.985], [3.704, 5.418, 2.787], [5.432, 11.057, 7.888], [5.268, 10.681, 3.489], [2.492, 8.389, 11.15], [4.707, 4.692, 0.498], [5.936, 2.042, 6.711], [10.97, 6.787, 10.809], [7.574, 0.087, 6.149], [6.794, 3.281, 1.432], [0.521, 10.184, 10.882], [2.636, 1.878, 8.008], [4.619, 6.829, 4.79], [2.747, 10.068, 6.658], [7.229, 9.259, 8.412], [10.24, 11.006, 1.396], [8.854, 5.997, 2.537], [0.26, 10.096, 6.63], [0.701, 4.587, 10.074], [1.757, 3.589, 3.892], [10.545, 8.098, 8.907], [11.283, 3.873, 7.933], [2.997, 1.419, 3.244], [6.425, 8.138, 6.127], [6.583, 5.496, 5.997], [7.305, 0.994, 2.784], [10.293, 4.556, 0.838], [5.593, 0.978, 0.839], [2.065, 6.116, 4.657], [4.685, 8.507, 8.534], [11.0, 6.433, 7.296], [7.615, 1.137, 8.52], [2.733, 10.376, 9.446], [7.124, 5.059, 10.891]], "Si": [[8.524, 10.348, 5.363], [2.179, 9.952, 10.896], [10.716, 9.607, 0.746], [6.651, 0.74, 7.305], [3.317, 4.859, 1.318], [6.497, 11.055, 0.188], [7.961, 4.27, 9.776], [1.957, 2.575, 2.664], [6.171, 1.937, 2.036], [10.633, 5.188, 10.732], [6.271, 4.726, 0.903], [10.665, 4.913, 6.849], [3.361, 6.638, 3.806], [0.996, 4.975, 4.239], [7.719, 5.358, 7.139], [9.977, 4.816, 2.438], [6.17, 6.851, 5.171], [7.661, 8.317, 7.172], [6.751, 10.688, 2.965], [5.705, 9.657, 8.849]], "Zn": [[3.35, 0.203, 8.027], [1.974, 6.714, 10.272], [2.857, 8.742, 8.222], [1.716, 7.64, 1.582], [0.809, 0.425, 1.046]]}}, "notes_on_the_results": {"known_limit": "Over the 6 cells of amorphous Si₅₄B₂₇Zn₁₄Ca₅ oxide, 3 of the 60 B atoms have only two neighbours. The learned potential's fast quench often leaves such atoms, so boron's coordination here, and the properties that depend on it, needn't be a real glass's."}, "run_times": ["melt and quench on the learned potential PET-MAD-S 1.6 (with VASP's single points, to correct its pressure), 6 runs (99 atoms): 3,650 to 5,333 s each on 4 vCPUs (AMD EPYC, Intel Xeon).", "r²SCAN+rVV10 relaxation in VASP, 6 runs (99 atoms): 586 to 1,508 s each on 16 vCPUs (AMD EPYC, Intel Xeon).", "r²SCAN response to a field in VASP, 4 runs (99 atoms): 874 to 3,391 s each on 16 vCPUs (AMD EPYC, Intel Xeon).", "r²SCAN+rVV10 force constants in VASP, 4 runs (99 atoms): 1,096 to 1,622 s each on 16 vCPUs (AMD EPYC, Intel Xeon).", "r²SCAN+rVV10 elastic constants in VASP, 6 runs (99 atoms): 1,411 to 2,518 s each on 16 vCPUs (AMD EPYC, Intel Xeon).", "HSE06 levels in VASP, 4 runs (99 atoms): 152 to 209 s each on 16 vCPUs (AMD EPYC, Intel Xeon).", "r²SCAN optical spectrum in VASP, 4 runs (99 atoms): 418 to 709 s each on 16 vCPUs (AMD EPYC, Intel Xeon).", "r²SCAN response to a field in VASP (again, by damped steps, as the Born charges had missed their sum rule) (99 atoms): 2,619 s on 16 vCPUs (AMD EPYC)."]}